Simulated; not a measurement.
{"formula": "RbI", "space_group": "Fm-3m", "property": "the optical frequencies, with the atoms that move in each", "method": {"name": "lattice dynamics at Γ, starting from the crystal as relaxed in revTPSS", "program": "VASP 6.6.1", "run_in": "revTPSS", "as_run": ["VASP calculated the vibrations at Γ from displacements in revTPSS, for the relaxed crystal."], "in_general": "The harmonic frequencies at the zone centre of the primitive cell are calculated in the ground state's own method and magnetic order, for a metal or an insulator. They leave out the longitudinal shift, anharmonicity and the rest of the zone, so they can't show that a crystal is stable. Against 15 or more crystals' measurements, r²SCAN's and HSE06's highest frequency was typically 2 or 3% off, more if soft. Our DFT code gives the force constants, or VASP the forces on displaced atoms, from which our own scripts take them. The scripts impose the crystal's symmetry and the acoustic sum rule, and find the modes."}, "notes": ["VASP calculated the vibrations at Γ from displacements in revTPSS, for the relaxed crystal."], "structure": {"cell": {"a": 7.478}, "sites": [["Rb", "4a", 0, 0, 0], ["I", "4b", 0.5, 0.5, 0.5]], "relaxed_in": "revTPSS", "starting_structure": "a measured one from the Crystallography Open Database"}, "values": {"lowest_optical_vibration_at_Γ_in_cm⁻¹": 66, "highest_vibration_at_Γ_without_the_longitudinal_shift_in_cm⁻¹": 66}, "notes_on_the_results": {"notes": ["Optical vibrations at Γ in cm⁻¹: 66 (×3). Its kinetic energy is 60% Rb and 40% I. In a polar crystal these are the transverse frequencies.", "Each element's frequency in cm⁻¹, if one of its atoms moved in every primitive cell, all in step, with the other atoms held, as a root mean square over sites and directions: Rb 51 and I 42. The root mean square of all the frequencies at Γ, with the three acoustic ones as zero, is 47 cm⁻¹."]}, "run_times": {"this_calculation": ["VASP, revTPSS forces in one displaced cell for Γ phonons, 2 runs (2 atoms, 5×5×5 k-mesh): 26 to 28 s each on 16 vCPUs (AMD EPYC)."]}}